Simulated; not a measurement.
{"formula": "Tl3Ni2CoF9", "space_group": "P-3m1", "property": "magnetic ground state among collinear orders", "method": {"name": "r²SCAN+U (U = 2.4 eV on Ni and 2.3 eV on Co)", "program": "dft", "known_error": "On oxides and halides with a U in our tests, it told rightly whether a magnet has a net moment or is an antiferromagnet in 158 of 184, missed measured ordered moments by 0.3 μB on average, and gave an order to 10 of 11 that really have none. Its competing phases and elements may have used any of our builds. Put on one zero, their energies agreed within 0.13 meV per atom in nine of ten, but about one magnetic run in fifty ended in another state."}, "notes": ["The moments are spins alone, and a site's is that within a sphere whose radius is about 0.4 of its atom's shortest bond.", "The values with spin–orbit coupling rest on a further run, with no atom moved and the spins started along c. All the others leave it out.", "In our tests on five chlorides and bromides, the gap in r²SCAN with a U was up to 1.5 eV too narrow. We have tested no fluoride, whose gap may be several eV too narrow."], "caution": "Some of these results are doubtful; see the notes after them.", "values": {"magnetic_order": "antiferromagnetic", "kind_of_order_is_decided_in_this_method": true, "net_moment_μB_per_formula_unit": 0.0, "site_moments_μB": {"Ni": [1.75, -1.75], "Co": [2.65, -2.65]}, "with_spin_orbit": {"sizes_of_spin_moments_μB": {"Ni": 1.75, "Co": 2.65}}, "without_it_on_the_same_k_points": {"sizes_of_spin_moments_μB": {"Ni": 1.75, "Co": 2.65}}, "list_of_orders": [{"order": "the ground state's order (spins opposed in all of the Ni–Ni pairs at 4.10 Å and all of the Co–Ni pairs at 4.11 Å)", "energy_meV_per_magnetic_atom": -52}, {"order": "spins opposed in all of the Ni–Ni pairs at 4.10 Å and half of the Co–Ni pairs at 4.11 Å", "energy_meV_per_magnetic_atom": -36}, {"order": "spins opposed in 2/3 of the Ni–Ni pairs at 4.10 Å and 2/3 of the Co–Ni pairs at 4.11 Å", "energy_meV_per_magnetic_atom": -36}, {"order": "Co opposed to Ni (spins opposed in none of the Ni–Ni pairs at 4.10 Å and all of the Co–Ni pairs at 4.11 Å)", "energy_meV_per_magnetic_atom": -33}, {"order": "parallel spins", "energy_meV_per_magnetic_atom": 0}]}, "structure": {"cell": {"a": 5.805, "c": 7.102}, "sites": [["Tl", "1a", 0, 0, 0], ["Tl", "2d", "1/3", "2/3", 0.3325], ["Ni", "2d", "1/3", "2/3", 0.8344], ["Co", "1b", 0, 0, 0.5], ["F", "3e", 0.5, 0, 0], ["F", "6i", 0.1684, 0.8316, 0.6678]], "relaxed_in": "r²SCAN+U (U = 2.4 eV on Ni and 2.3 eV on Co)", "starting_structure": "a calculated one from the Alexandria database"}, "ground_state": {"method": "r²SCAN+U", "program": "dft", "energy_above_hull_meV_per_atom": 0}, "notes_on_the_results": {"notes": ["By their coarse meshes of k-points, the list's energies can be several meV off.", "Spins are opposed in all of the Ni–Ni pairs at 4.09 Å and in all of the Co–Ni pairs at 4.11 Å. The spins form alternating (001) layers, 2.4 Å apart. The pairs that F bridges at over 140° are Ni–F–Ni at 4.09 Å (180°), all opposed; and Co–F–Ni at 4.11 Å (180°), all opposed.", "This is the lowest state found from ten collinear starts. The list's distances and energies, per Ni or Co atom, are from rougher runs with fewer k-points, on the structure relaxed from parallel spins. With the two compared states relaxed and with the full k-points, this state lies 53 meV per Ni or Co atom below parallel spins. The list leaves out further states, from −30 up.", "The electrons with a U may settle in several states, and this is the lowest that a search found in this cell."]}}